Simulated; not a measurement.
{"formula": "RbBa2TeO6", "space_group": "P2_1/c", "property": "Bader charges", "method": {"name": "r²SCAN, with Bader's analysis of the density", "program": "our DFT code", "known_error": "In our tests on over 100 crystals, our DFT code's and VASP's mean charges of an element differed by 0.01 e in the median, and by about 0.3 e at most, in perchlorates, where our DFT code's match a calculation with all the electrons."}, "notes": ["Sites are numbered by element in the order of the structure's list, and are given only where an element's atoms differ by 0.05 e or more.", "A Bader charge is not an oxidation state: in a salt it's usually smaller, and in an alloy it also counts how the atoms share the space.", "Our own script averages the atoms' charges, and gives any maximum of the density on a bond between two like atoms of a non-metal or metalloid to those atoms.", "Electrons between the atoms, as in an electride, count as an atom's unless the density has a maximum there.", "The values leave out spin–orbit coupling.", "The remaining notes are on the crystal's structure and ground state.", "Without a U, r²SCAN can turn an insulating oxide or halide with moments into a metal.", "r²SCAN can give a metal moments that are too large, or that the real one lacks, and can choose the wrong order."], "values": {"mean_charges_e": {"Rb": 0.85, "Ba": 1.62, "Te": 3.42, "O": -1.25}, "charges_of_unlike_sites_e": {"O1": -1.31, "O2": -1.21, "O3": -1.24}, "mean_basin_volumes_Å3": {"Rb": 23.0, "Ba": 25.3, "Te": 8.4, "O": 16.0}}, "structure": {"cell": {"a": 6.164, "b": 6.549, "c": 10.641, "beta": 124.12}, "sites": [["Rb", "2a", 0, 0, 0], ["Ba", "4e", 0.2266, 0.0505, 0.7429], ["Te", "2d", 0.5, 0, 0.5], ["O", "4e", 0.2067, 0.1562, 0.4647], ["O", "4e", 0.2813, 0.7427, 0.9286], ["O", "4e", 0.4, 0.0607, 0.2971]], "relaxed_in": "r²SCAN", "starting_structure": "a calculated one from the Alexandria database"}, "ground_state": {"method": "r²SCAN", "program": "our DFT code", "energy_above_hull_meV_per_atom": 89, "magnetic_order": "ferromagnetic"}, "run_times": {"this_property": ["Our DFT code, r²SCAN single point with Bader charges (20 atoms, 240 k-points, spin-polarised): 83 s on 16 vCPUs (Intel Xeon)."]}}